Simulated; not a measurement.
{"film": "amorphous In–Hf–Zn oxide (In:Hf:Zn = 3:1:2)", "defect": "a proton", "series": "Protons in whole cells of amorphous oxides, from film to film", "method": "Plane-wave PAW DFT in our DFT code, at the one k-point (¼, ¼, ¼) and at the film's own fixed lattice. r²SCAN found the structures, with the middle of a smooth cutoff at 330 eV in the searches and then at 540 eV. HSE06, DD-PBE0 and HISS are single points at those structures, at 510 eV. DD-PBE0 has 1/ε∞ = 0.251 of exact exchange, by the film's calculated ε∞, and HISS is a double range-separated hybrid. An even number of electrons was relaxed without spin, and then tested for a lower magnetic state in r²SCAN, but not in the hybrids. \"HSE06, relaxed\" has each structure converged again in HSE06. The search alone was at the k-point (½, ½, ½). A site is named by the metals about its O in the perfect film. The proton was relaxed from three starts on every O, and from more on the lower ones, with no anneal of the film. The hydride was relaxed in holes throughout the cell, and again about the lowest. A minimum or a hop wasn't kept if its atoms that move over 0.5 Å are 20 or more, and form a chain across the cell, and so join their own images. A glass can relax for good when it's disturbed. So at low or limiting minima the defect was undone and the film relaxed, and any gain of over 0.05 eV was added back there, and at each minimum that is nearer to that film than to the first. That test can miss a gain, so a low site may still owe some of its depth to one. It can also find a gain that a form hadn't taken, which puts that form too high. H⁻ was also searched at a few single sites of the same cell, at (¼, ¼, ¼) and with its hops. The lowest of those forms count too where, after tests for a chain and for a gain, they lie clearly under the others in r²SCAN or in a hybrid's single point. At −1, H was also searched throughout the cell as a hydroxyl beside two electrons that metals trap, mostly by drawing two metals together as the O between them made way, or by making room for a lone pair on any Sn, Sb or Ge. That search was at (¼, ¼, ¼), and passed over any form whose undoing left the glass itself lower. Each such form has its own correction for images. It had no hops, so how fast it arises is unknown. Hops between those minima were then tried in rounds, the likeliest to carry the flow first, by nudged elastic bands or from guessed saddles, and each saddle was converged and relaxed down both sides. It gets the lesser of their gains, and lies no lower than either. A converged elastic band also joins its own ends, at its top, and a low one that failed to was run longer, with twice the images. A band can step over a narrow saddle or a gain, or pass through a minimum or a hop that spans the cell, and so may join its ends too low. The search paired only minima whose O lie within 3.5 Å in the perfect film, and tried at most two hops between two O. But the film can shift two O together, so a last stage also allowed pairs whose O lie further apart, and any hop that was guessed to be low. It tried those that were likely to lower the way across, in up to six rounds. The long-range barrier is the top of the lowest way that was found from a site to its own periodic image, over the cell's lowest site, without the zero-point energy. The diffusivity D is that of one defect in equilibrium on the whole periodic network, as the mean of three axes. The search aims at the lowest way in any direction, so D is often that of one channel, which repeats from cell to cell. Rates are from harmonic transition-state theory with quantum modes and no thermal expansion, times Skodje and Truhlar's tunnelling factor for a parabolic barrier. A prefactor is one saddle's rate divided by exp(−barrier/kT), so it includes the zero-point energy, which the barrier leaves out. Every method's rate has r²SCAN's prefactor, in which any other mode within 15 cm⁻¹ of zero counts as 15. The modes are the whole cell's, at the search's settings. A site's share of the time includes its vibrations' free energy, and a rate from the lowest site counts only for that site's share. Only the sites and saddles that matter most were converged at 540 eV, and have their own hybrids and modes. The rest keep the search's energies, moved as those moved on average, though a hybrid can reorder them by a few tenths of an eV. A step's free energy is never taken as lower than that of either end. Where unconverged minima more than halved D in that way, the weightiest were converged too. A missed hop would make D too low, and a missed deeper site too high. A real film also has rarer and deeper sites than one cell, and other defects that trap, so fewer defects should move more slowly there. A formation energy has the Fermi level at the same method's conduction edge, with the atoms at rest, counts O from ½O₂ and H from ½H₂, and has Kumagai and Oba's correction for a charge's images, as the mean over the cell's converged structures at that charge. The level is the Fermi level at which the lowest forms that were found at the two charges tie, wherever they lie in the cell. It's counted from that edge, so one in the gap is negative. D at the edge is for the Fermi level at the conduction edge, if the proton freely becomes the cell's lowest hydride or, where that was searched, its lowest hydroxyl beside two trapped electrons, which are assumed not to move. It counts H's own three modes in each. A hydride can in fact hop, which may raise it by several decades where the (+1/−1) level is in the gap, while a lower form at −1 would lower it. A metal counts as bonded to O and to H within 2.65 and 2.45 Å for In, 2.75 and 2.45 Å for Hf and 2.5 and 2.25 Å for Zn. A bond to O is broken or made if it passes that by 0.15 Å on both sides.", "film's_making": "The film is modelled by 6 cubic and periodic cells of 145 atoms, with no surface and no hydrogen of their own. They're fully oxidised (In at +3, Hf at +4, Zn at +2), so no cation dopes them, and they have no carriers. A learned potential cooled each from a melt, at 30 K/ps from 1,900 to 700 K, at no pressure. Its cations began mixed at random, and cells so small can't show whether they would separate. 1 more of this film's cells was dropped for beginning to crystallise. r²SCAN relaxed the cells to zero pressure, though a cube keeps a shear stress, mostly of 1 to 2 GPa, and aged them: it put a vacancy (neutral, and +2) or a proton at each O, or a hydride beside each metal atom, relaxed, undid that and relaxed again, and kept forms that were over 0.04 eV lower with no O–O or metal–metal bond. A wider search can still find lower ones. A sputtered or ALD film isn't made so, and its structure may differ.", "known_errors": "The following tests are of the same methods in amorphous In–Ga–Zn oxides, and not in this film. In six cells of different compositions, r²SCAN's search went on with more starts at every O and about 70% more hops, but within its limits on which minima it pairs. That moved the barrier by at most 0.04 eV (3%), and D at 300 °C by at most 0.4 of a decade. An anneal by a learned potential, of 32 ps at up to 900 K, then led to a deeper site in two, by 0.12 and 0.18 eV (9 and 15% of the barrier, and about a decade in D), or in all six, by up to 0.5, if changes that span the cell count. In 14 cells the lowest site and the two weightiest saddles were converged again in a cell eight times as large, in r²SCAN at the lower cutoff and with no new search. The heights of 27 saddles moved by 0.12 eV (root mean square; 9% of the mean barrier), and by up to 0.3, while 1 didn't converge. None of those cells was of lowered density. Some of a site's depth in a hybrid may be a gain of the film's that r²SCAN lacks. The remaining tests were of single hops in such films. At the full cutoff and with opposite finite differences, 12 hops' r²SCAN prefactors moved by 0.08 of a decade (root mean square; 20%), but the harmonic approximation itself wasn't tested. At the same structures, 31 r²SCAN barriers differed in VASP by 0.05 eV (root mean square; 6%). Against the RPA at the same structures, 36 barriers of defects with H were on average 12% lower in r²SCAN, and 7 to 8% in HSE06 and DD-PBE0, while HISS's scattered by 12%. For 24 of bare vacancies, the root mean square difference was 5% in HSE06 and DD-PBE0, 10% in r²SCAN and 14% in HISS.", "lab_check": "Nothing that this method gives for defects in this film has been checked against measurements. Against six measured amorphous oxides with Sn or Mg, HSE06's gaps were on average 31% too narrow, and HISS's and DD-PBE0's 12 and 15% off (root mean squares). What follows is of the same method in oxides of In, Ga and Zn alone. For H⁺ in crystalline In₂O₃, HSE06's diffusivity at 450 °C was 6 times the measured one, within our bar of 30 times, but its activation energy was 44% (0.21 eV) too high, which misses our bar of 25%. In amorphous InGaZnO₄, HSE06's diffusivity (a geometric mean of eight cells) was off from four measured ones by a factor of 12 (from the logarithms' root mean square), within the bar of 30, being about 12 times too low at 100 °C and 19 times too high at 400. Its activation energy was 54% (0.44 eV) over the slope through those four, which misses the bar of 25%, and the other methods' were 46 to 68% over. The search was widened after the first comparison, in which HSE06 had a factor of 14 and 61%. The four are from one study, by way of a later paper's figure, of films rich in H whose ratio we took to be 1:1:1, and don't lie on one line: deuterium's slope up to 200 °C is 0.89 eV, and H's from 300 °C is 1.29. In crystalline ZnO, where we set no bar as measured slopes disagree, HSE06's diffusivity at 300 °C was about 85 times two measured ones, which traps may lower. Models of films' anneals and transistors' drift that were built on like calculations have missed their tests against measurements.", "cell": {"name": "cell 3", "atoms": "In30 Hf10 Zn20 O85", "side_Å": 12.29, "film's_density_g/cm³": 7.16, "defects_per_cm³": "5e+20"}, "search": "387 relaxations and 360 tried hops gave 335 minima and 280 saddles that were kept. Of those, 7 sites and 12 tops were converged at 540 eV and kept, which in r²SCAN at 300 °C have 97% of the defect's time and 75% of the resistance. The main ones are given.", "lowest_sites": [{"site": "O 123 (In3)", "hydrogen": [{"nearest_O_Å": 1.002, "next_O_Å": 1.6, "between_those_O_Å": 2.6, "nearest_O's_metals": "In at 2.08 Å (6 O), In at 2.10 Å (6 O)", "Bader_charge_e": 0.61}], "film's_change": {"furthest_move": "O by 0.80 Å", "move_over_0.5_Å": "1 O and 1 Zn", "bonds_broken": "2 In–O", "bonds_made": "2 Zn–O"}, "over_the_lowest_eV": {"r²SCAN": 0.0, "HSE06": 0.0, "DD-PBE0": 0.0, "HISS": 0.07, "HSE06, relaxed": 0.0}, "share_of_the_defect's_time_in_r²SCAN": {"100 °C": "32%", "400 °C": "13%"}}, {"site": "O 123 (In3)", "hydrogen": [{"nearest_O_Å": 0.999, "next_O_Å": 1.63, "between_those_O_Å": 2.61, "nearest_O's_metals": "In at 2.08 Å (6 O), In at 2.11 Å (6 O)", "Bader_charge_e": 0.61}], "film's_change": {"furthest_move": "O by 0.80 Å", "move_over_0.5_Å": "1 O", "bonds_broken": "1 In–O"}, "over_the_lowest_eV": {"r²SCAN": 0.01, "HSE06": 0.0, "DD-PBE0": 0.0, "HISS": 0.0, "HSE06, relaxed": 0.0}, "share_of_the_defect's_time_in_r²SCAN": {"100 °C": "7%", "400 °C": "4%"}}, {"site": "O 75 (In2Zn)", "hydrogen": [{"nearest_O_Å": 0.99, "next_O_Å": 1.74, "between_those_O_Å": 2.64, "nearest_O's_metals": "In at 2.18 Å (6 O), In at 2.21 Å (6 O)", "Bader_charge_e": 0.61}], "film's_change": {"furthest_move": "Zn by 1.23 Å", "move_over_0.5_Å": "1 Zn, 2 O and 1 In", "bonds_broken": "2 In–O", "bonds_made": "3 Zn–O"}, "over_the_lowest_eV": {"r²SCAN": 0.11, "HSE06": 0.15, "DD-PBE0": 0.15, "HISS": 0.29, "HSE06, relaxed": 0.14}, "share_of_the_defect's_time_in_r²SCAN": {"100 °C": "21%", "400 °C": "31%"}}], "lowest_way_across_in_r²SCAN": {"steps": 22, "sites": "O 105 (In3Zn), O 140 (In2Zn), O 120 (In4), O 125 (In2Zn), O 75 (In2Zn), O 123 (In3), O 96 (In3Zn), O 126 (In2Zn), O 105 (In3Zn)"}, "limiting_steps": [{"step": "the proton turns on its O", "top": "a saddle", "sites": ["In2Zn"], "H_moves_Å": 2.48, "film's_change": {"furthest_move": "O by 0.54 Å", "move_over_0.5_Å": "1 O"}, "hydrogen": [{"nearest_O_Å": 0.974, "next_O_Å": 2.02, "between_those_O_Å": 2.78, "nearest_O's_metals": "Zn at 2.01 Å (4 O), In at 2.18 Å (6 O), In at 2.46 Å (6 O)", "Bader_charge_e": 0.58}], "atoms_within_3.5_Å_of_the_moving_H_xyz": "H 0.00 0.00 0.00; O -0.48 -0.41 0.74; O -0.60 0.97 -1.66; O 1.88 0.84 -0.08; Zn 1.38 -0.30 1.51; In -2.17 -0.17 -0.60; Hf 1.36 0.74 -2.17; O 1.42 -1.32 -2.18; Zn 1.37 2.45 0.96; O 1.18 1.29 2.65; O -1.97 -2.23 -1.31; In -1.69 -1.74 2.42; O -3.12 -0.70 1.28", "imaginary_wavenumber_cm⁻¹": 363, "over_the_lowest_site_eV": {"r²SCAN": 1.27, "HSE06": 1.39, "DD-PBE0": 1.38, "HISS": 1.49, "HSE06, relaxed": 1.36}, "prefactor_from_r²SCAN's_lowest_site_THz": {"100 °C": 76.0, "200 °C": 78.0, "300 °C": 82.0, "400 °C": 85.0}, "share_of_the_network's_resistance_in_r²SCAN": {"100 °C": "40%", "400 °C": "19%"}}, {"step": "the proton turns on its O", "top": "a saddle", "sites": ["In2Zn"], "H_moves_Å": 1.53, "film's_change": {"furthest_move": "Zn by 1.23 Å", "move_over_0.5_Å": "2 Zn and 3 O", "bonds_broken": "1 In–O and 3 Zn–O", "bonds_made": "1 In–O and 3 Zn–O"}, "hydrogen": [{"nearest_O_Å": 0.973, "next_O_Å": 2.08, "between_those_O_Å": 2.65, "nearest_O's_metals": "In at 2.08 Å (5 O), In at 2.19 Å (6 O)", "Bader_charge_e": 0.55}], "atoms_within_3.5_Å_of_the_moving_H_xyz": "H 0.00 0.00 0.00; O -0.95 0.19 0.03; O 0.91 -0.32 1.84; Zn 0.14 -1.98 -0.89; O 1.80 -1.10 -0.73; In -0.69 1.06 2.02; In -1.12 1.98 -1.03; Zn -0.53 -1.88 2.05; Hf 2.68 -0.19 0.94; O -1.09 -2.63 0.32; O 0.15 2.90 0.48; O 0.62 1.68 -2.34; O -0.66 -1.55 -2.61; O 3.04 1.24 -0.61; In 2.38 0.20 -2.39; Zn 2.06 2.67 0.51", "imaginary_wavenumber_cm⁻¹": 55, "over_the_lowest_site_eV": {"r²SCAN": 1.21, "HSE06": 1.27, "DD-PBE0": 1.27, "HISS": 1.37, "HSE06, relaxed": 1.26}, "prefactor_from_r²SCAN's_lowest_site_THz": {"100 °C": 2.8, "200 °C": 3.5, "300 °C": 4.0, "400 °C": 4.4}, "share_of_the_network's_resistance_in_r²SCAN": {"100 °C": "13%", "400 °C": "6%"}, "sets_the_barrier_in": ["HSE06", "DD-PBE0", "HSE06, relaxed"]}, {"step": "the proton moves to another O", "top": "a saddle", "sites": ["InHfZn", "In2Zn"], "H_moves_Å": 3.41, "film's_change": {"furthest_move": "O by 0.54 Å", "move_over_0.5_Å": "1 O", "bonds_broken": "1 In–O and 2 Zn–O", "bonds_made": "1 Zn–O"}, "hydrogen": [{"nearest_O_Å": 1.202, "next_O_Å": 1.21, "between_those_O_Å": 2.36, "nearest_O's_metals": "Zn at 2.05 Å (4 O), In at 2.06 Å (5 O), In at 2.19 Å (6 O)", "Bader_charge_e": 0.58}], "atoms_within_3.5_Å_of_the_moving_H_xyz": "H 0.00 0.00 0.00; O -1.00 0.25 -0.62; O 0.67 -0.21 0.99; In -0.98 1.22 1.35; Zn -0.22 -1.44 -1.49; O 1.65 -1.02 -1.44; Zn -0.87 -1.85 1.36; Hf 2.56 -0.08 0.20; In -1.20 1.98 -1.73; O -1.35 -2.52 -0.43; O -0.05 2.98 -0.18; O -1.79 -0.51 2.42; Zn 1.87 2.76 -0.17; O 2.69 1.65 1.31; O 2.88 1.34 -1.32", "imaginary_wavenumber_cm⁻¹": 778, "over_the_lowest_site_eV": {"r²SCAN": 1.39, "HSE06": 1.43, "DD-PBE0": 1.44, "HISS": 1.53, "HSE06, relaxed": 1.4}, "prefactor_from_r²SCAN's_lowest_site_THz": {"100 °C": 520.0, "200 °C": 280.0, "300 °C": 190.0, "400 °C": 150.0}, "share_of_the_network's_resistance_in_r²SCAN": {"100 °C": "10%", "400 °C": "9%"}}, {"step": "the proton turns on its O", "top": "a saddle", "sites": ["In3Zn"], "H_moves_Å": 1.74, "film's_change": {"furthest_move": "Zn by 0.99 Å", "move_over_0.5_Å": "1 Zn", "bonds_broken": "1 In–O and 1 Zn–O", "bonds_made": "1 Zn–O"}, "hydrogen": [{"nearest_O_Å": 0.962, "next_O_Å": 2.11, "between_those_O_Å": 2.85, "nearest_O's_metals": "In at 2.14 Å (6 O), Zn at 2.19 Å (5 O), In at 2.24 Å (5 O)", "Bader_charge_e": 0.55}], "atoms_within_3.5_Å_of_the_moving_H_xyz": "H 0.00 0.00 0.00; O 0.48 -0.79 -0.25; O -1.72 0.30 1.19; O 0.81 2.05 -0.61; In -0.53 1.98 1.06; Zn -1.31 -1.93 0.30; In -0.18 -0.94 -2.39; O -2.02 -1.00 -1.28; In 2.55 -0.43 0.09; O 0.56 1.30 2.74; O -1.70 2.89 -0.51; O 2.63 -0.60 -2.05; O 2.52 -0.83 2.15; O -0.58 0.83 -3.31; In -3.48 -0.02 -0.08", "imaginary_wavenumber_cm⁻¹": 213, "over_the_lowest_site_eV": {"r²SCAN": 1.22, "HSE06": 1.24, "DD-PBE0": 1.25, "HISS": 1.38, "HSE06, relaxed": 1.23}, "prefactor_from_r²SCAN's_lowest_site_THz": {"100 °C": 21.0, "200 °C": 22.0, "300 °C": 24.0, "400 °C": 26.0}, "share_of_the_network's_resistance_in_r²SCAN": {"100 °C": "6%", "400 °C": "8%"}, "sets_the_barrier_in": ["r²SCAN", "HISS"]}], "long-range_barrier_eV": {"r²SCAN": 1.22, "HSE06": 1.27, "DD-PBE0": 1.27, "HISS": 1.38, "HSE06, relaxed": 1.26}, "its_range_across_methods": {"eV": 0.16, "percent_of_their_mean": 12}, "that_barrier_plus_the_lowest_site's_formation_energy_eV": {"r²SCAN": 0.17, "HSE06": 0.34, "DD-PBE0": 0.65, "HISS": 0.73, "HSE06, relaxed": 0.35}, "level_(+1/−1)_between_the_lowest_forms,_with_H⁻_alone_at_−1,_from_the_conduction_edge_eV": {"r²SCAN": 0.71, "HSE06": 0.52, "DD-PBE0": 0.2, "HISS": 0.13, "HSE06, relaxed": 0.49}, "that_level_with_the_lower_of_H⁻_and_a_hydroxyl_beside_two_trapped_electrons_eV": {"r²SCAN": 0.62, "HSE06": 0.35, "DD-PBE0": 0.03, "HISS": 0.0, "HSE06, relaxed": 0.32}, "methods_agree_on_that_one's_sign": true, "diffusivity": {"100 °C": {"log10_of_D_in_cm²/s": {"r²SCAN": -17.9, "HSE06": -18.5, "DD-PBE0": -18.6, "HISS": -19.2, "HSE06, relaxed": -18.3}, "range_in_decades": 1.3, "log10_of_D_at_the_edge": {"r²SCAN": -17.9, "HSE06": -18.5, "DD-PBE0": -18.6, "HISS": -19.5, "HSE06, relaxed": -18.3}, "proton's_over_deuteron's_in_r²SCAN": 1.4}, "200 °C": {"log10_of_D_in_cm²/s": {"r²SCAN": -14.5, "HSE06": -14.9, "DD-PBE0": -15.0, "HISS": -15.4, "HSE06, relaxed": -14.8}, "range_in_decades": 0.8, "log10_of_D_at_the_edge": {"r²SCAN": -14.5, "HSE06": -14.9, "DD-PBE0": -15.0, "HISS": -15.6, "HSE06, relaxed": -14.8}, "proton's_over_deuteron's_in_r²SCAN": 1.4}, "300 °C": {"log10_of_D_in_cm²/s": {"r²SCAN": -12.3, "HSE06": -12.6, "DD-PBE0": -12.6, "HISS": -12.9, "HSE06, relaxed": -12.5}, "range_in_decades": 0.5, "log10_of_D_at_the_edge": {"r²SCAN": -12.3, "HSE06": -12.6, "HSE06, relaxed": -12.5}, "proton's_over_deuteron's_in_r²SCAN": 1.5}, "400 °C": {"log10_of_D_in_cm²/s": {"r²SCAN": -10.8, "HSE06": -11.0, "DD-PBE0": -11.1, "HISS": -11.2, "HSE06, relaxed": -10.9}, "range_in_decades": 0.4, "log10_of_D_at_the_edge": {"r²SCAN": -10.8, "HSE06": -11.0, "DD-PBE0": -11.1, "HISS": -11.3, "HSE06, relaxed": -10.9}, "proton's_over_deuteron's_in_r²SCAN": 1.5}}, "Arrhenius_fit_of_D": {"activation_energy_eV": {"r²SCAN": 1.18, "HSE06": 1.25, "DD-PBE0": 1.25, "HISS": 1.34, "HSE06, relaxed": 1.23}, "log10_of_D0_in_cm²/s": {"r²SCAN": -2.0, "HSE06": -1.6, "DD-PBE0": -1.7, "HISS": -1.2, "HSE06, relaxed": -1.7}}, "notes": ["The defect was undone at 46 minima of charge +1, and gains of up to 0.20 eV were added back at 16 of all 335.", "At 1 of these sites and saddles the modes failed, or didn't suit a minimum or a saddle, so the others' stand in.", "At 1 of the converged sites and tops the run in relaxed HSE06 failed or moved away, so the HSE06 single point stands in, plus the others' mean change on relaxing."], "run_times": ["rough r²SCAN relaxations of a search, in our DFT code, 52 runs (145 atoms): 47 to 379 s each on 4 vCPUs (AMD EPYC, Intel Xeon).", "rough r²SCAN searches for saddles, from guesses or nudged elastic bands, with their descents, in our DFT code, 358 runs (146 atoms): 87 to 4,245 s each on 4 vCPUs (AMD EPYC, Intel Xeon).", "rough r²SCAN nudged elastic bands with twice the images, and their saddles and descents, in our DFT code, 2 runs (146 atoms): 1,207 to 3,273 s each on 8 vCPUs (AMD EPYC, Intel Xeon).", "r²SCAN relaxation and single point, in our DFT code, 8 runs (146 atoms): 267 to 800 s each on 8 vCPUs (AMD EPYC, Intel Xeon).", "single points in HSE06, DD-PBE0, HISS, with the search for lower states, in our DFT code, 16 runs (146 atoms): 42 to 61 s each on one H100.", "HSE06 relaxation and single point, in our DFT code (146 atoms): 1,009 s on 16 vCPUs (Intel Xeon).", "the whole cell's rough r²SCAN force constants, by finite differences, in our DFT code, 18 runs (146 atoms): 109 to 163 s each on one H100.", "HSE06 relaxation and single point, in our DFT code, 7 runs (146 atoms): 24 to 36 s each on one H100.", "r²SCAN saddle search and single point, in our DFT code, 11 runs (146 atoms): 269 to 490 s each on 8 vCPUs (AMD EPYC, Intel Xeon).", "HSE06 saddle search and single point, in our DFT code, 11 runs (146 atoms): 27 to 75 s each on one H100.", "single points in HSE06, DD-PBE0, HISS, with the search for lower states, in our DFT code, 3 runs (146 atoms): 663 to 1,770 s each on 16 vCPUs (AMD EPYC, Intel Xeon).", "the molecule H₂ in each method, in our DFT code (2 atoms): 128 s on 8 vCPUs (AMD EPYC)."]}